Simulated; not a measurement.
{"formula": "CsTmCdTe3", "space_group": "Cmcm", "property": "infrared spectrum", "method": {"name": "r²SCAN+rVV10, from the harmonic vibrations at Γ and the Born charges, with the response to a field in r²SCAN", "program": "our DFT code", "known_error": "In our tests of r²SCAN on 200 measured infrared and Raman lines of 41 crystals, half of the frequencies were within 1.6% and nine in ten within 7%, soft ones worst, but no intensity was compared with a measurement; none of those tests used our PAW files with 4f in the core."}, "notes": ["By symmetry, the optical modes are 5Ag + 4B1g + B2g + 5B3g, seen in Raman spectra alone; 6B1u + 6B2u + 4B3u, seen in infrared spectra alone; and 2Au, seen in neither.", "Only a few kinds of bond are examined in naming a mode's motion, so it may also stretch others.", "The lines are at their harmonic, transverse frequencies. Stability away from Γ wasn't calculated. Intensities are areas, averaged over directions and for a mole of the formula as it's written. A relative one has the largest as 100, and is null where symmetry forbids the line. Brackets give the direction of the field that is absorbed. Only the main shares of the kinetic energy are given.", "The values leave out spin–orbit coupling.", "The remaining notes are on the crystal's structure and ground state.", "Tm is calculated as trivalent, with its 4f electrons held in the core, so their moment and levels are left out. Its PAW file is pslibrary's, regenerated with an added f projector that was set by agreement with VASP.", "Tm's empty 4f level may really lie below the conduction band, and narrow the gap.", "The gap in r²SCAN+rVV10 is typically 20 to 30% too narrow, by our tests.", "With spin–orbit coupling a gap in r²SCAN+rVV10 is usually too narrow, so it needn't be nearer the real one than the gap without.", "The ground state's values with spin–orbit coupling are our DFT code's without it, plus the changes that VASP finds in r²SCAN, since our DFT code can't add it with our PAW files that hold 4f electrons in the core."], "caution": "Some of these results are doubtful; see the notes after them.", "values": {"infrared_active_lines": 16, "strongest_line_cm-1": 96, "its_intensity_km_per_mol": 241, "total_intensity_km_per_mol": 700, "highest_polar_longitudinal_frequency_cm-1": 177, "lines": [{"frequency_cm-1": 31, "symmetry": "B1u (∥ c)", "relative_intensity": 0, "raman_active": false, "kinetic_energy": "Te 41%, Tm 32%, Cs 27%"}, {"frequency_cm-1": 38, "symmetry": "Au", "relative_intensity": null, "raman_active": false, "kinetic_energy": "Te 55%, Tm 45%"}, {"frequency_cm-1": 39, "symmetry": "B1g", "relative_intensity": null, "raman_active": true, "kinetic_energy": "Cs 52%, Cd 24%, Te 24%"}, {"frequency_cm-1": 40, "symmetry": "Ag", "relative_intensity": null, "raman_active": true, "kinetic_energy": "Te 40%, Cd 36%, Cs 25%"}, {"frequency_cm-1": 48, "symmetry": "B3g", "relative_intensity": null, "raman_active": true, "kinetic_energy": "Cs 94%"}, {"frequency_cm-1": 50, "symmetry": "B3u (∥ a)", "relative_intensity": 0, "raman_active": false, "kinetic_energy": "Te 31%, Cs 29%, Tm 25%"}, {"frequency_cm-1": 54, "symmetry": "B1u (∥ c)", "relative_intensity": 2, "raman_active": false, "kinetic_energy": "Cs 50%, Te 28%, Tm 22%"}, {"frequency_cm-1": 55, "symmetry": "B3u (∥ a)", "relative_intensity": 0, "raman_active": false, "kinetic_energy": "Cs 53%, Cd 28%, Te 19%"}, {"frequency_cm-1": 56, "symmetry": "B1g", "relative_intensity": null, "raman_active": true, "kinetic_energy": "Cs 44%, Cd 34%, Te 22%"}, {"frequency_cm-1": 56, "symmetry": "B2u (∥ b)", "relative_intensity": 2, "raman_active": false, "kinetic_energy": "Te 46%, Cd 24%, Tm 21%"}, {"frequency_cm-1": 60, "symmetry": "B3g", "relative_intensity": null, "raman_active": true, "kinetic_energy": "Te 60%, Cd 38%"}, {"frequency_cm-1": 64, "symmetry": "Ag", "relative_intensity": null, "raman_active": true, "kinetic_energy": "Cs 72%, Te 17%"}, {"frequency_cm-1": 67, "symmetry": "B1u (∥ c)", "relative_intensity": 14, "raman_active": false, "kinetic_energy": "Te 36%, Tm 34%, Cd 24%"}, {"frequency_cm-1": 70, "symmetry": "B2u (∥ b)", "relative_intensity": 13, "raman_active": false, "kinetic_energy": "Cs 74%, Te 16%"}, {"frequency_cm-1": 85, "symmetry": "B2g", "relative_intensity": null, "raman_active": true, "kinetic_energy": "Te 100%"}, {"frequency_cm-1": 87, "symmetry": "B1g", "relative_intensity": null, "raman_active": true, "kinetic_energy": "Te 96%"}, {"frequency_cm-1": 89, "symmetry": "B2u (∥ b)", "relative_intensity": 0, "raman_active": false, "kinetic_energy": "Tm 82%"}, {"frequency_cm-1": 96, "symmetry": "Au", "relative_intensity": null, "raman_active": false, "kinetic_energy": "Tm 55%, Te 45%"}, {"frequency_cm-1": 96, "symmetry": "B3u (∥ a)", "relative_intensity": 100, "raman_active": false, "kinetic_energy": "Tm 54%, Te 45%"}, {"frequency_cm-1": 98, "symmetry": "B3g", "relative_intensity": null, "raman_active": true, "kinetic_energy": "Te 95%"}, {"frequency_cm-1": 102, "symmetry": "B1u (∥ c)", "relative_intensity": 96, "raman_active": false, "kinetic_energy": "Te 60%, Tm 32%"}, {"frequency_cm-1": 109, "symmetry": "Ag", "relative_intensity": null, "raman_active": true, "kinetic_energy": "Te 97%"}, {"frequency_cm-1": 121, "symmetry": "B1u (∥ c)", "relative_intensity": 2, "raman_active": false, "kinetic_energy": "Tm 51%, Te 45%"}, {"frequency_cm-1": 121, "symmetry": "B3g", "relative_intensity": null, "raman_active": true, "kinetic_energy": "Te 98%"}, {"frequency_cm-1": 124, "symmetry": "B2u (∥ b)", "relative_intensity": 1, "raman_active": false, "kinetic_energy": "Te 97%"}, {"frequency_cm-1": 130, "symmetry": "B2u (∥ b)", "relative_intensity": 9, "raman_active": false, "kinetic_energy": "Tm 55%, Te 41%"}, {"frequency_cm-1": 130, "symmetry": "Ag", "relative_intensity": null, "raman_active": true, "kinetic_energy": "Te 94%"}, {"frequency_cm-1": 133, "symmetry": "B1g", "relative_intensity": null, "raman_active": true, "kinetic_energy": "Te 58%, Cd 42%", "motion": "stretches Cd–Te"}, {"frequency_cm-1": 134, "symmetry": "B3u (∥ a)", "relative_intensity": 22, "raman_active": false, "kinetic_energy": "Te 57%, Cd 43%", "motion": "stretches Cd–Te"}, {"frequency_cm-1": 144, "symmetry": "Ag", "relative_intensity": null, "raman_active": true, "kinetic_energy": "Te 52%, Cd 48%", "motion": "stretches Cd–Te"}, {"frequency_cm-1": 165, "symmetry": "B2u (∥ b)", "relative_intensity": 17, "raman_active": false, "kinetic_energy": "Te 45%, Cd 38%, Tm 17%", "motion": "stretches Cd–Te"}, {"frequency_cm-1": 169, "symmetry": "B3g", "relative_intensity": null, "raman_active": true, "kinetic_energy": "Cd 55%, Te 44%", "motion": "stretches Cd–Te"}, {"frequency_cm-1": 172, "symmetry": "B1u (∥ c)", "relative_intensity": 14, "raman_active": false, "kinetic_energy": "Cd 49%, Te 43%", "motion": "stretches Cd–Te"}]}, "structure": {"cell": {"a": 4.453, "b": 16.736, "c": 11.683}, "sites": [["Cs", "4c", 0, 0.2509, 0.25], ["Tm", "4a", 0, 0, 0], ["Cd", "4c", 0, 0.5418, 0.25], ["Te", "4c", 0, 0.9363, 0.25], ["Te", "8f", 0, 0.3766, 0.5427]], "relaxed_in": "r²SCAN+rVV10", "starting_structure": "a measured one from the Crystallography Open Database"}, "ground_state": {"method": "r²SCAN+rVV10", "program": "our DFT code", "energy_above_hull_meV_per_atom": 0, "magnetic_order_without_4f_moments": "none"}, "notes_on_the_results": {"notes": ["The second strongest line, at 102 cm⁻¹, is 96% as strong as the strongest, so a small error could make them change places.", "The Born charges, as means over directions and each element's atoms, are 1.42 for Cs, 3.49 for Tm, 1.56 for Cd and −2.16 for Te. A line's dipole needn't follow from the mean Born charges, since their principal values run from 1.08 to 1.88 for Cs, from 1.68 to 4.47 for Tm, from 0.82 to 1.99 for Cd and from −3.20 to −1.21 for Te.", "The remaining notes are on the crystal's structure and ground state.", "The ground state's band edges weren't searched for again with spin–orbit coupling, so its gap with that may be too wide."]}, "run_times": {"this_property": ["Our DFT code, r²SCAN+rVV10 finite-difference Γ-point phonons with their ground state (12 atoms, 48 k-points): 6.0 min on 16 vCPUs (AMD EPYC).", "Our DFT code, r²SCAN DFPT permittivity and Born charges with their ground state (12 atoms, 48 k-points, 256-point k-mesh for the field's response in a reduced basis): 3.6 min on 16 vCPUs (AMD EPYC).", "Together these used 2.6 vCPU-hours."]}}